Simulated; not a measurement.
{"material": "Pd₂B on c-BN(001)", "family": "contacts to nitride semiconductors", "design": {"semiconductor": "c-BN", "face": "(001)", "contact": "Pd2B"}, "name": "Pd₂B on c-BN(001)", "semiconductor": "c-BN", "semiconductor_face": "(001)", "contact": "Pd2B", "contact_structure": "relaxed from COD 1511294", "contact_space_group": "Pnnm", "spin": "none, so any magnetic order is left out", "terminating_element": null, "segregated_element": null, "method": "Periodic cells of alternating semiconductor and contact, each with two interfaces and its own orientation of the contact, which takes the strain. The learned potential PET-MAD chose each cell's endings and arrangement. Our DFT code then relaxed all but the semiconductor's middle in r²SCAN (PAW, 480 eV). A barrier joins r²SCAN's Fermi level to the bulk's HSE06 band edges through the electrostatic potential in that middle, with spin–orbit coupling in the valence edge. It and the interface energy are means of the cell's two interfaces. The interface energy is against the bulk semiconductor and the strained contact, whose strain energy is the learned potential's, at the chemical potentials given, which are in the middle of any range that is left free, and against the pure element for any added atoms. That with no reservoir has each cell at the potentials that favour it least, of those that the two crystals allow. A relaxation has settled once its forces are under 0.12 eV/Å and the next step promises under 0.03 eV, or once they are under 0.35 eV/Å and two steps have gained under 0.03 eV.", "check_against_measurements": {"summary": "This method failed its comparison with measurements on such contacts. Against published electron barriers of 13 contacts on GaN and AlN, it was 1.16 eV off (root mean square), though studies of n-type and p-type layers differ by more than that among themselves. Within one study, the difference between two contacts was 1.00 eV off, which is worse than the 0.42 eV of predicting none. AlGaN₂, BN, most compounds and interface energies are unchecked. That comparison came before the search was made to favour stoichiometric faces, and a rerun of most of its cases was still worse than predicting none. The calculated gaps of GaN and AlN are 3.15 and 5.61 eV, against a measured 3.43 (Liu et al., MRS Proceedings) and 6.02 (Physical Review B 82, 075208, 2010). So these values are this method's, and aren't known to be a real contact's.", "properties": {}}, "notes": ["every interface is clean and at 0 K; the search lets the outer 3 to 4 Å of each crystal mix, which for a reactive metal can take up most or all of the contact, as that may be only 11 Å thick", "the search is short and can miss the lowest arrangement, and the barriers have no image lowering or band bending", "the k-mesh is shifted to leave out the zone's centre, so states at a band's very edge aren't sampled; a negative barrier means that the Fermi level lies in the band, and its size is rough", "VASP supplied the band edges' small steps from the k-mesh to the true extrema, and the spin–orbit shift", "in choosing the cells, any more or less N than a stoichiometric face has was priced at whichever end of the semiconductor's range of chemical potentials favours it least"], "electron_barrier_eV": 2.9, "hole_barrier_eV": 2.88, "hse06_band_gap_eV": 5.78, "interface_energy_J_per_m2": 4.39, "interface_energy_with_no_reservoir_J_per_m2": 4.41, "values_are": "means over the cells", "cells_without_a_result": 0, "barrier_standard_error_eV": 0.49, "barrier_standard_error_is": "from the difference between a cell's two interfaces", "chemical_potentials_against_the_elements_eV": {"B": -0.43, "N": -2.21, "Pd": -0.21}, "cells": [{"contact_face": "(010)", "contact_strains_percent": [6.1, -3.1], "area_angstrom2": 45.7, "formula": "B92N73Pd38", "electron_barrier_eV": 2.69, "hole_barrier_eV": 3.09, "interface_energy_J_per_m2": 4.35, "rough_electron_barriers_at_the_semiconductors_upper_and_lower_faces_from_the_field_in_its_middle_eV": [3.27, 2.11], "k_mesh": [6, 4, 1], "largest_force_eV_per_angstrom": 0.206, "relaxation_settled": true, "thickest_mixed_layer_angstrom": 0.0, "contact_atoms": 59, "contact_atoms_over_3.6_angstrom_from_the_semiconductors": 40, "structure_from_the_learned_potential": {"lattice_angstrom": [[2.555, 5.11, 0.0], [-7.665, 2.555, 0.0], [-2.987, -1.401, 35.545]], "species": ["Pd", "Pd", "Pd", "B", "B", "B", "Pd", "Pd", "Pd", "Pd", "Pd", "Pd", "B", "B", "B", "B", "N", "N", "N", "N", "N", "N", "B", "B", "B", "B", "B", "B", "B", "N", "N", "N", "N", "N", "N", "N", "B", "B", "B", "B", "B", "B", "B", "N", "N", "N", "N", "N", "N", "N", "B", "B", "B", "B", "B", "B", "B", "N", "N", "N", "N", "N", "N", "N", "B", "B", "B", "B", "B", "B", "B", "N", "N", "N", "N", "N", "N", "N", "B", "B", "B", "B", "B", "B", "B", "N", "N", "N", "N", "N", "N", "N", "B", "B", "B", "B", "B", "B", "B", "N", "N", "N", "N", "N", "N", "N", "B", "B", "B", "B", "B", "B", "B", "N", "N", "N", "N", "N", "N", "N", "B", "B", "B", "B", "B", "B", "B", "N", "N", "N", "N", "N", "N", "N", "B", "B", "B", "B", "B", "B", "B", "N", "N", "N", "N", "N", "N", "N", "B", "B", "B", "B", "B", "B", "B", "N", "N", "N", "N", "Pd", "B", "Pd", "Pd", "B", "B", "Pd", "Pd", "Pd", "Pd", "Pd", "B", "B", "B", "Pd", "Pd", "Pd", "Pd", "Pd", "Pd", "B", "B", "B", "Pd", "Pd", "Pd", "Pd", "Pd", "Pd", "B", "B", "B", "Pd", "Pd", "Pd", "Pd", "Pd", "Pd", "B", "B", "B", "Pd", "Pd", "Pd"], "cartesian_positions_angstrom": [[-2.519, 3.86, -14.232], [-0.745, 1.267, -14.208], [-4.226, 6.318, -14.139], [-6.555, 3.207, -13.489], [-0.664, 3.196, -13.376], [-2.27, 5.809, -13.407], [-0.323, 5.155, -12.758], [-4.639, 2.691, -12.745], [-6.354, 5.146, -12.531], [-1.816, 2.463, -11.862], [-3.102, 4.958, -11.691], [-7.247, 2.497, -11.674], [-5.133, 5.122, -10.749], [0.052, 2.548, -10.74], [-0.064, 5.169, -10.73], [-5.211, 2.504, -10.726], [-0.033, 3.868, -9.952], [-2.539, 1.248, -9.926], [-5.068, 3.809, -9.931], [-2.566, 6.412, -9.91], [0.02, 1.366, -9.886], [-5.105, 6.287, -9.865], [-3.832, 1.281, -9.095], [-1.265, 1.274, -9.064], [-3.831, 6.373, -9.042], [1.362, 3.849, -8.984], [-6.452, 3.833, -8.982], [-1.014, 3.842, -8.839], [-4.082, 3.818, -8.837], [-1.29, 5.102, -8.145], [-1.291, 2.58, -8.141], [-3.812, 2.557, -8.145], [-3.808, 5.079, -8.127], [1.297, 5.119, -8.112], [-6.399, 2.548, -8.109], [1.283, 2.558, -8.086], [-2.551, 2.569, -7.207], [-7.66, 2.558, -7.196], [-2.547, 5.089, -7.204], [0.038, 5.123, -7.193], [-5.138, 2.554, -7.191], [0.026, 2.557, -7.17], [-5.122, 5.116, -7.168], [-2.559, 6.379, -6.332], [-2.554, 1.286, -6.326], [-5.108, 6.389, -6.302], [0.0, 1.281, -6.304], [0.008, 3.843, -6.307], [-5.109, 3.832, -6.301], [-2.546, 3.83, -6.312], [-3.833, 1.281, -5.416], [-1.272, 1.283, -5.406], [-6.386, 3.836, -5.398], [-1.271, 3.838, -5.404], [-3.834, 6.383, -5.4], [-3.824, 3.834, -5.403], [1.281, 3.838, -5.399], [-1.278, 5.116, -4.513], [-1.276, 2.56, -4.512], [-6.39, 2.558, -4.508], [-3.833, 5.107, -4.505], [-3.832, 2.554, -4.515], [-6.385, 5.115, -4.507], [1.278, 5.112, -4.512], [2.553, 5.11, -3.6], [0.001, 2.555, -3.602], [-5.107, 2.555, -3.605], [-5.108, 5.111, -3.599], [0.003, 5.113, -3.605], [-2.553, 2.555, -3.606], [-2.556, 5.11, -3.603], [0.0, 1.278, -2.71], [0.0, 3.832, -2.71], [-5.11, 3.832, -2.71], [-5.11, 6.387, -2.71], [-2.555, 1.278, -2.71], [-2.555, 3.832, -2.71], [-2.555, 6.387, -2.71], [-3.832, 6.387, -1.807], [-6.387, 3.832, -1.807], [-1.278, 6.387, -1.807], [-3.832, 3.832, -1.807], [1.278, 3.832, -1.807], [-1.278, 1.278, -1.807], [-1.278, 3.832, -1.807], [-6.387, 2.555, -0.903], [-6.387, 5.11, -0.903], [-3.832, 2.555, -0.903], [-3.832, 5.11, -0.903], [1.278, 5.11, -0.903], [-1.278, 2.555, -0.903], [-1.278, 5.11, -0.903], [-2.555, 5.11, 0.0], [-5.11, 2.555, 0.0], [0.0, 5.11, 0.0], [-2.555, 2.555, 0.0], [-5.11, 5.11, 0.0], [0.0, 0.0, 0.0], [0.0, 2.555, 0.0], [-2.555, 6.387, 0.903], [-5.11, 3.832, 0.903], [-2.555, 1.278, 0.903], [-2.555, 3.832, 0.903], [-5.11, 6.387, 0.903], [0.0, 1.278, 0.903], [0.0, 3.832, 0.903], [-1.278, 3.832, 1.807], [-1.278, 6.387, 1.807], [1.278, 3.832, 1.807], [-1.278, 1.278, 1.807], [-3.832, 3.832, 1.807], [-3.832, 6.387, 1.807], [-6.387, 3.832, 1.807], [-1.278, 5.11, 2.71], [-3.832, 2.555, 2.71], [1.278, 5.11, 2.71], [-1.278, 2.555, 2.71], [-3.832, 5.11, 2.71], [-6.387, 2.555, 2.71], [-6.387, 5.11, 2.71], [-0.002, 2.552, 3.612], [-0.001, 5.105, 3.613], [-5.109, 5.108, 3.604], [-0.003, -0.002, 3.607], [-2.554, 2.556, 3.614], [-2.552, 5.112, 3.611], [-5.105, 2.556, 3.605], [-2.553, 1.272, 4.517], [-5.113, 6.383, 4.51], [-0.009, 1.274, 4.513], [-2.553, 3.837, 4.513], [-2.544, 6.393, 4.513], [-5.106, 3.833, 4.508], [-0.008, 3.826, 4.523], [-1.285, 1.264, 5.402], [-3.821, 1.289, 5.405], [-6.386, 3.821, 5.398], [-3.829, 6.397, 5.402], [1.274, 3.819, 5.404], [-1.288, 3.829, 5.406], [-3.824, 3.833, 5.412], [1.273, 2.55, 6.295], [-6.39, 2.562, 6.297], [-3.824, 5.099, 6.307], [-1.291, 2.558, 6.32], [1.262, 5.106, 6.321], [-3.81, 2.551, 6.328], [-1.266, 5.101, 6.338], [0.008, 2.446, 7.161], [-2.556, 5.225, 7.171], [0.003, 5.053, 7.2], [-2.549, 2.572, 7.202], [-5.124, 2.581, 7.232], [-5.13, 5.099, 7.234], [-5.097, 7.648, 7.237], [-5.079, 3.834, 8.061], [-0.064, 1.278, 8.068], [-5.086, 6.382, 8.084], [-2.6, 6.4, 8.095], [0.396, 3.747, 8.822], [-3.858, 6.275, 8.882], [-2.989, 1.253, 8.919], [-2.244, 3.812, 8.947], [-0.953, 1.408, 9.134], [-4.328, 3.824, 9.211], [2.062, 5.08, 10.624], [-3.947, 5.26, 10.691], [-5.166, 2.623, 10.916], [0.516, 2.427, 11.358], [-1.174, 4.968, 11.319], [0.677, 4.396, 12.028], [-3.628, 1.759, 12.023], [-5.35, 4.311, 12.123], [-1.725, 1.255, 12.786], [-3.456, 3.639, 12.884], [-5.201, 6.231, 13.0], [-6.42, 3.694, 13.864], [-0.421, 3.77, 13.877], [-2.221, 6.263, 13.764], [-0.64, 1.829, 14.575], [-2.327, 4.336, 14.579], [-4.057, 6.89, 14.659], [-4.211, 4.943, 15.371], [1.728, 5.016, 15.378], [-2.551, 2.383, 15.323], [0.454, 2.42, 16.368], [-1.275, 4.951, 16.375], [-5.501, 2.399, 16.38], [-5.321, 4.342, 17.113], [0.63, 4.355, 17.114], [-3.612, 1.777, 17.108], [-5.12, 6.288, 17.823], [-1.715, 1.19, 17.835], [-3.419, 3.713, 17.848], [-6.41, 3.745, 18.871], [-0.459, 3.718, 18.872], [-2.148, 6.266, 18.877], [-0.628, 1.797, 19.633], [-2.354, 4.318, 19.632], [-4.045, 6.909, 19.592], [-4.248, 4.965, 20.316], [1.684, 4.951, 20.277], [-2.529, 2.373, 20.368]]}, "structure_relaxed_in_r2scan": {"lattice_angstrom": [[2.555, 5.11, 0.0], [-7.665, 2.555, 0.0], [-3.128, -1.433, 35.741]], "species": ["Pd", "Pd", "Pd", "B", "B", "B", "Pd", "Pd", "Pd", "Pd", "Pd", "Pd", "B", "B", "B", "B", "N", "N", "N", "N", "N", "N", "B", "B", "B", "B", "B", "B", "B", "N", "N", "N", "N", "N", "N", "N", "B", "B", "B", "B", "B", "B", "B", "N", "N", "N", "N", "N", "N", "N", "B", "B", "B", "B", "B", "B", "B", "N", "N", "N", "N", "N", "N", "N", "B", "B", "B", "B", "B", "B", "B", "N", "N", "N", "N", "N", "N", "N", "B", "B", "B", "B", "B", "B", "B", "N", "N", "N", "N", "N", "N", "N", "B", "B", "B", "B", "B", "B", "B", "N", "N", "N", "N", "N", "N", "N", "B", "B", "B", "B", "B", "B", "B", "N", "N", "N", "N", "N", "N", "N", "B", "B", "B", "B", "B", "B", "B", "N", "N", "N", "N", "N", "N", "N", "B", "B", "B", "B", "B", "B", "B", "N", "N", "N", "N", "N", "N", "N", "B", "B", "B", "B", "B", "B", "B", "N", "N", "N", "N", "Pd", "B", "Pd", "Pd", "B", "B", "Pd", "Pd", "Pd", "Pd", "Pd", "B", "B", "B", "Pd", "Pd", "Pd", "Pd", "Pd", "Pd", "B", "B", "B", "Pd", "Pd", "Pd", "Pd", "Pd", "Pd", "B", "B", "B", "Pd", "Pd", "Pd", "Pd", "Pd", "Pd", "B", "B", "B", "Pd", "Pd", "Pd"], "cartesian_positions_angstrom": [[-2.528, 3.835, -14.295], [-0.707, 1.236, -14.342], [-4.173, 6.329, -14.271], [-6.518, 3.223, -13.536], [-0.66, 3.168, -13.536], [-2.258, 5.776, -13.474], [-0.298, 5.104, -12.803], [-4.599, 2.658, -12.775], [-6.373, 5.151, -12.56], [-1.744, 2.42, -11.953], [-3.066, 4.984, -11.729], [-7.24, 2.443, -11.81], [-5.138, 5.131, -10.8], [0.07, 2.527, -10.781], [-0.045, 5.168, -10.784], [-5.253, 2.476, -10.784], [-0.027, 3.86, -9.953], [-2.538, 1.251, -9.95], [-5.076, 3.792, -9.958], [-2.58, 6.391, -9.927], [0.018, 1.37, -9.885], [-5.113, 6.287, -9.886], [-3.834, 1.279, -9.132], [-1.261, 1.283, -9.094], [-3.849, 6.357, -9.071], [1.347, 3.843, -9.027], [-6.456, 3.824, -9.015], [-1.023, 3.841, -8.868], [-4.088, 3.81, -8.876], [-1.29, 5.1, -8.15], [-1.297, 2.584, -8.136], [-3.822, 2.553, -8.152], [-3.818, 5.066, -8.128], [1.293, 5.116, -8.125], [-6.401, 2.542, -8.12], [1.28, 2.554, -8.089], [-2.559, 2.573, -7.228], [-7.665, 2.551, -7.224], [-2.554, 5.09, -7.224], [0.033, 5.122, -7.222], [-5.143, 2.538, -7.217], [0.019, 2.554, -7.197], [-5.127, 5.106, -7.195], [-2.549, 6.378, -6.327], [-2.552, 1.284, -6.334], [-5.107, 6.381, -6.31], [-0.005, 1.278, -6.316], [0.004, 3.84, -6.315], [-5.113, 3.821, -6.31], [-2.552, 3.831, -6.316], [-3.826, 1.277, -5.419], [-1.276, 1.284, -5.415], [-6.391, 3.83, -5.409], [-1.275, 3.833, -5.411], [-3.832, 6.382, -5.415], [-3.831, 3.83, -5.412], [1.28, 3.837, -5.407], [-1.272, 5.11, -4.517], [-1.275, 2.556, -4.511], [-6.385, 2.552, -4.515], [-3.829, 5.108, -4.514], [-3.834, 2.554, -4.516], [-6.383, 5.11, -4.513], [1.282, 5.115, -4.514], [2.558, 5.11, -3.608], [0.005, 2.555, -3.608], [-5.11, 2.554, -3.608], [-5.107, 5.11, -3.607], [0.005, 5.111, -3.609], [-2.555, 2.555, -3.61], [-2.551, 5.11, -3.61], [0.0, 1.278, -2.71], [0.0, 3.832, -2.71], [-5.11, 3.832, -2.71], [-5.11, 6.387, -2.71], [-2.555, 1.278, -2.71], [-2.555, 3.832, -2.71], [-2.555, 6.387, -2.71], [-3.832, 6.387, -1.807], [-6.387, 3.832, -1.807], [-1.278, 6.387, -1.807], [-3.832, 3.832, -1.807], [1.278, 3.832, -1.807], [-1.278, 1.278, -1.807], [-1.278, 3.832, -1.807], [-6.387, 2.555, -0.903], [-6.387, 5.11, -0.903], [-3.832, 2.555, -0.903], [-3.832, 5.11, -0.903], [1.278, 5.11, -0.903], [-1.278, 2.555, -0.903], [-1.278, 5.11, -0.903], [-2.555, 5.11, 0.0], [-5.11, 2.555, 0.0], [0.0, 5.11, 0.0], [-2.555, 2.555, 0.0], [-5.11, 5.11, 0.0], [0.0, 0.0, 0.0], [0.0, 2.555, 0.0], [-2.555, 6.387, 0.903], [-5.11, 3.832, 0.903], [-2.555, 1.278, 0.903], [-2.555, 3.832, 0.903], [-5.11, 6.387, 0.903], [0.0, 1.278, 0.903], [0.0, 3.832, 0.903], [-1.278, 3.832, 1.807], [-1.278, 6.387, 1.807], [1.278, 3.832, 1.807], [-1.278, 1.278, 1.807], [-3.832, 3.832, 1.807], [-3.832, 6.387, 1.807], [-6.387, 3.832, 1.807], [-1.278, 5.11, 2.71], [-3.832, 2.555, 2.71], [1.278, 5.11, 2.71], [-1.278, 2.555, 2.71], [-3.832, 5.11, 2.71], [-6.387, 2.555, 2.71], [-6.387, 5.11, 2.71], [-0.002, 2.548, 3.617], [0.0, 5.107, 3.615], [-5.11, 5.109, 3.618], [-0.002, -0.006, 3.618], [-2.553, 2.558, 3.61], [-2.553, 5.109, 3.615], [-5.109, 2.555, 3.615], [-2.552, 1.279, 4.511], [-5.114, 6.384, 4.52], [-0.005, 1.271, 4.515], [-2.55, 3.832, 4.512], [-2.549, 6.388, 4.515], [-5.109, 3.832, 4.51], [-0.004, 3.826, 4.512], [-1.282, 1.267, 5.42], [-3.82, 1.29, 5.41], [-6.388, 3.827, 5.42], [-3.831, 6.396, 5.422], [1.268, 3.821, 5.429], [-1.279, 3.83, 5.416], [-3.827, 3.837, 5.415], [1.271, 2.548, 6.32], [-6.388, 2.563, 6.306], [-3.821, 5.096, 6.31], [-1.295, 2.563, 6.33], [1.258, 5.103, 6.328], [-3.814, 2.561, 6.318], [-1.272, 5.109, 6.327], [0.004, 2.472, 7.213], [-2.552, 5.214, 7.182], [-0.008, 5.085, 7.213], [-2.558, 2.567, 7.211], [-5.114, 2.581, 7.235], [-5.122, 5.106, 7.258], [-5.098, 7.646, 7.252], [-5.07, 3.832, 8.073], [-0.076, 1.267, 8.07], [-5.076, 6.382, 8.108], [-2.591, 6.402, 8.083], [0.368, 3.82, 8.853], [-3.84, 6.306, 8.929], [-3.012, 1.296, 8.908], [-2.288, 3.857, 8.956], [-0.954, 1.297, 9.151], [-4.446, 3.782, 9.3], [2.036, 5.058, 10.703], [-4.004, 5.246, 10.74], [-5.254, 2.593, 10.917], [0.384, 2.432, 11.342], [-1.232, 4.992, 11.297], [0.583, 4.377, 12.037], [-3.717, 1.762, 12.064], [-5.451, 4.32, 12.064], [-1.855, 1.2, 12.849], [-3.641, 3.59, 13.003], [-5.386, 6.146, 13.091], [-6.611, 3.579, 13.719], [-0.599, 3.696, 13.799], [-2.409, 6.156, 13.663], [-0.739, 1.78, 14.609], [-2.436, 4.298, 14.635], [-4.139, 6.85, 14.673], [-4.234, 4.969, 15.517], [1.706, 5.009, 15.488], [-2.582, 2.382, 15.442], [0.479, 2.444, 16.259], [-1.298, 4.965, 16.33], [-5.52, 2.413, 16.313], [-5.407, 4.301, 17.184], [0.557, 4.32, 17.158], [-3.703, 1.742, 17.18], [-5.26, 6.218, 17.987], [-1.828, 1.126, 17.953], [-3.548, 3.65, 17.983], [-6.523, 3.66, 18.888], [-0.596, 3.648, 18.847], [-2.257, 6.223, 18.936], [-0.704, 1.752, 19.694], [-2.442, 4.271, 19.7], [-4.148, 6.857, 19.708], [-4.331, 4.91, 20.465], [1.591, 4.929, 20.427], [-2.577, 2.346, 20.512]]}}, {"contact_face": "(100)", "contact_strains_percent": [-0.5, -5.2], "area_angstrom2": 45.7, "formula": "B76N60Pd31", "electron_barrier_eV": 3.11, "hole_barrier_eV": 2.67, "interface_energy_J_per_m2": 4.43, "rough_electron_barriers_at_the_semiconductors_upper_and_lower_faces_from_the_field_in_its_middle_eV": [2.32, 3.9], "k_mesh": [6, 4, 1], "largest_force_eV_per_angstrom": 0.257, "relaxation_settled": true, "thickest_mixed_layer_angstrom": 0.0, "contact_atoms": 48, "contact_atoms_over_3.6_angstrom_from_the_semiconductors": 27, "structure_from_the_learned_potential": {"lattice_angstrom": [[2.555, 5.11, 0.0], [-7.665, 2.555, 0.0], [-3.936, -0.636, 29.242]], "species": ["B", "B", "B", "Pd", "Pd", "Pd", "Pd", "Pd", "Pd", "B", "B", "B", "B", "B", "N", "N", "N", "N", "N", "N", "N", "B", "B", "B", "B", "B", "B", "B", "N", "N", "N", "N", "N", "N", "N", "B", "B", "B", "B", "B", "B", "B", "N", "N", "N", "N", "N", "N", "N", "B", "B", "B", "B", "B", "B", "B", "N", "N", "N", "N", "N", "N", "N", "B", "B", "B", "B", "B", "B", "B", "N", "N", "N", "N", "N", "N", "N", "B", "B", "B", "B", "B", "B", "B", "N", "N", "N", "N", "N", "N", "N", "B", "B", "B", "B", "B", "B", "B", "N", "N", "N", "N", "N", "N", "N", "B", "B", "B", "B", "B", "B", "B", "N", "N", "N", "N", "N", "N", "N", "B", "B", "B", "B", "B", "B", "B", "N", "N", "N", "N", "B", "Pd", "B", "B", "Pd", "Pd", "Pd", "Pd", "Pd", "Pd", "B", "B", "B", "Pd", "Pd", "Pd", "Pd", "Pd", "Pd", "B", "B", "B", "Pd", "Pd", "Pd", "Pd", "Pd", "Pd", "B", "B", "B", "Pd", "Pd", "Pd", "Pd", "Pd", "Pd"], "cartesian_positions_angstrom": [[1.8, 4.206, -9.946], [-2.46, 1.51, -9.91], [-3.491, 4.548, -9.957], [-6.031, 4.987, -8.876], [-3.942, 2.701, -8.902], [-6.652, 2.342, -8.884], [-1.176, 2.806, -8.844], [0.666, 5.133, -8.459], [-3.055, 5.129, -7.997], [-5.149, 2.584, -7.128], [-7.64, 2.543, -7.102], [0.045, 2.545, -7.126], [-2.54, 2.552, -7.095], [-5.021, 5.124, -7.073], [-2.546, 1.331, -6.326], [0.009, 1.243, -6.316], [-2.574, 3.777, -6.309], [-2.58, 6.496, -6.295], [-5.115, 3.865, -6.276], [-5.108, 6.396, -6.279], [0.026, 3.721, -6.296], [-1.263, 6.371, -5.474], [-1.264, 3.851, -5.474], [-1.32, 1.267, -5.415], [1.241, 3.829, -5.398], [-3.798, 3.825, -5.381], [-3.794, 6.402, -5.371], [-6.386, 3.837, -5.36], [-1.277, 5.111, -4.541], [1.266, 5.102, -4.51], [-3.822, 5.115, -4.503], [-3.837, 2.554, -4.491], [-1.277, 2.552, -4.503], [-6.39, 2.567, -4.484], [-6.386, 5.102, -4.488], [2.544, 5.113, -3.598], [-0.008, 2.553, -3.598], [-5.099, 2.552, -3.59], [-5.104, 5.111, -3.596], [-0.01, 5.115, -3.616], [-2.554, 2.552, -3.604], [-2.54, 5.109, -3.612], [0.0, 1.278, -2.71], [0.0, 3.832, -2.71], [-5.11, 3.832, -2.71], [-5.11, 6.387, -2.71], [-2.555, 1.278, -2.71], [-2.555, 3.832, -2.71], [-2.555, 6.387, -2.71], [-3.832, 6.387, -1.807], [-6.387, 3.832, -1.807], [-1.278, 6.387, -1.807], [-3.832, 3.832, -1.807], [1.278, 3.832, -1.807], [-1.278, 1.278, -1.807], [-1.278, 3.832, -1.807], [-6.387, 2.555, -0.903], [-6.387, 5.11, -0.903], [-3.832, 2.555, -0.903], [-3.832, 5.11, -0.903], [1.278, 5.11, -0.903], [-1.278, 2.555, -0.903], [-1.278, 5.11, -0.903], [-2.555, 5.11, 0.0], [-5.11, 2.555, 0.0], [0.0, 5.11, 0.0], [-2.555, 2.555, 0.0], [-5.11, 5.11, 0.0], [0.0, 0.0, 0.0], [0.0, 2.555, 0.0], [-2.555, 6.387, 0.903], [-5.11, 3.832, 0.903], [-2.555, 1.278, 0.903], [-2.555, 3.832, 0.903], [-5.11, 6.387, 0.903], [0.0, 1.278, 0.903], [0.0, 3.832, 0.903], [-1.278, 3.832, 1.807], [-1.278, 6.387, 1.807], [1.278, 3.832, 1.807], [-1.278, 1.278, 1.807], [-3.832, 3.832, 1.807], [-3.832, 6.387, 1.807], [-6.387, 3.832, 1.807], [-1.278, 5.11, 2.71], [-3.832, 2.555, 2.71], [1.278, 5.11, 2.71], [-1.278, 2.555, 2.71], [-3.832, 5.11, 2.71], [-6.387, 2.555, 2.71], [-6.387, 5.11, 2.71], [-0.001, 2.573, 3.595], [-0.005, 5.115, 3.609], [-5.108, 5.111, 3.594], [-0.001, 0.005, 3.594], [-2.555, 2.56, 3.602], [-2.55, 5.115, 3.605], [-5.105, 2.554, 3.601], [-5.101, 3.834, 4.51], [-5.11, 6.392, 4.502], [-0.003, 1.286, 4.512], [-2.546, 6.388, 4.519], [-0.002, 3.84, 4.515], [-2.558, 1.293, 4.527], [-2.551, 3.828, 4.527], [-6.37, 3.819, 5.368], [-1.281, 1.288, 5.378], [-3.826, 6.381, 5.373], [1.269, 3.842, 5.383], [-3.843, 1.302, 5.413], [-3.834, 3.823, 5.414], [-1.265, 3.842, 5.422], [-3.829, 5.1, 6.266], [-6.384, 2.582, 6.282], [-1.262, 2.572, 6.339], [1.288, 2.583, 6.326], [1.284, 5.075, 6.333], [-1.27, 5.123, 6.372], [-3.848, 2.545, 6.368], [0.022, 2.285, 7.05], [0.02, 5.379, 7.074], [-5.075, 5.202, 7.12], [-5.167, 2.413, 7.2], [-7.614, 2.545, 7.232], [-2.579, 2.552, 7.296], [-2.597, 5.124, 7.304], [0.057, 1.33, 8.117], [-2.469, 1.232, 8.122], [-2.584, 3.822, 8.123], [-2.92, 6.398, 8.14], [-4.47, 6.276, 8.388], [-5.034, 4.078, 8.827], [-1.207, 1.196, 8.899], [-2.313, 3.726, 9.492], [2.218, 4.576, 10.166], [-4.955, 1.898, 10.486], [-0.602, 4.564, 10.629], [-1.898, 2.072, 10.723], [-3.484, 4.579, 10.991], [0.867, 1.955, 10.794], [1.046, 3.726, 11.775], [-5.168, 3.576, 11.697], [-3.494, 1.098, 11.805], [-6.648, 2.624, 12.977], [-0.566, 2.811, 13.169], [-2.243, 5.304, 13.261], [-5.355, 5.206, 13.111], [0.677, 5.354, 13.001], [-3.679, 2.73, 13.106], [-3.848, 6.114, 14.315], [-0.347, 1.073, 14.253], [-2.156, 3.555, 14.367], [-4.875, 1.914, 15.579], [-6.559, 4.476, 15.634], [-0.597, 4.437, 15.584], [-5.33, 7.024, 15.461], [-1.88, 1.873, 15.513], [-3.616, 4.481, 15.617], [-5.136, 3.57, 16.841], [0.948, 3.589, 16.874], [-3.384, 1.004, 16.792], [-6.641, 2.485, 17.916], [-0.655, 2.706, 17.995], [-2.309, 5.243, 18.075], [-5.52, 5.032, 18.388], [0.736, 5.305, 17.937], [-3.585, 2.721, 17.957]]}, "structure_relaxed_in_r2scan": {"lattice_angstrom": [[2.555, 5.11, 0.0], [-7.665, 2.555, 0.0], [-3.955, -0.686, 29.247]], "species": ["B", "B", "B", "Pd", "Pd", "Pd", "Pd", "Pd", "Pd", "B", "B", "B", "B", "B", "N", "N", "N", "N", "N", "N", "N", "B", "B", "B", "B", "B", "B", "B", "N", "N", "N", "N", "N", "N", "N", "B", "B", "B", "B", "B", "B", "B", "N", "N", "N", "N", "N", "N", "N", "B", "B", "B", "B", "B", "B", "B", "N", "N", "N", "N", "N", "N", "N", "B", "B", "B", "B", "B", "B", "B", "N", "N", "N", "N", "N", "N", "N", "B", "B", "B", "B", "B", "B", "B", "N", "N", "N", "N", "N", "N", "N", "B", "B", "B", "B", "B", "B", "B", "N", "N", "N", "N", "N", "N", "N", "B", "B", "B", "B", "B", "B", "B", "N", "N", "N", "N", "N", "N", "N", "B", "B", "B", "B", "B", "B", "B", "N", "N", "N", "N", "B", "Pd", "B", "B", "Pd", "Pd", "Pd", "Pd", "Pd", "Pd", "B", "B", "B", "Pd", "Pd", "Pd", "Pd", "Pd", "Pd", "B", "B", "B", "Pd", "Pd", "Pd", "Pd", "Pd", "Pd", "B", "B", "B", "Pd", "Pd", "Pd", "Pd", "Pd", "Pd"], "cartesian_positions_angstrom": [[1.828, 4.172, -9.984], [-2.483, 1.539, -9.904], [-3.42, 4.546, -9.961], [-6.082, 4.981, -8.893], [-3.945, 2.737, -8.917], [-6.633, 2.29, -8.898], [-1.2, 2.853, -8.858], [0.7, 5.123, -8.505], [-2.955, 5.131, -7.957], [-5.151, 2.576, -7.147], [-7.656, 2.541, -7.144], [0.104, 2.546, -7.166], [-2.576, 2.552, -7.116], [-5.081, 5.118, -7.115], [-2.553, 1.324, -6.344], [0.002, 1.249, -6.334], [-2.568, 3.769, -6.317], [-2.576, 6.488, -6.303], [-5.108, 3.852, -6.282], [-5.107, 6.391, -6.292], [0.024, 3.719, -6.316], [-1.258, 6.369, -5.476], [-1.249, 3.827, -5.476], [-1.322, 1.279, -5.439], [1.24, 3.835, -5.421], [-3.814, 3.83, -5.394], [-3.81, 6.401, -5.396], [-6.39, 3.831, -5.374], [-1.271, 5.1, -4.55], [1.261, 5.111, -4.524], [-3.822, 5.119, -4.512], [-3.833, 2.556, -4.505], [-1.276, 2.547, -4.508], [-6.393, 2.561, -4.492], [-6.386, 5.105, -4.5], [2.541, 5.112, -3.613], [-0.006, 2.556, -3.612], [-5.1, 2.554, -3.607], [-5.108, 5.11, -3.609], [-0.01, 5.111, -3.629], [-2.553, 2.552, -3.619], [-2.54, 5.108, -3.628], [0.0, 1.278, -2.71], [0.0, 3.832, -2.71], [-5.11, 3.832, -2.71], [-5.11, 6.387, -2.71], [-2.555, 1.278, -2.71], [-2.555, 3.832, -2.71], [-2.555, 6.387, -2.71], [-3.832, 6.387, -1.807], [-6.387, 3.832, -1.807], [-1.278, 6.387, -1.807], [-3.832, 3.832, -1.807], [1.278, 3.832, -1.807], [-1.278, 1.278, -1.807], [-1.278, 3.832, -1.807], [-6.387, 2.555, -0.903], [-6.387, 5.11, -0.903], [-3.832, 2.555, -0.903], [-3.832, 5.11, -0.903], [1.278, 5.11, -0.903], [-1.278, 2.555, -0.903], [-1.278, 5.11, -0.903], [-2.555, 5.11, 0.0], [-5.11, 2.555, 0.0], [0.0, 5.11, 0.0], [-2.555, 2.555, 0.0], [-5.11, 5.11, 0.0], [0.0, 0.0, 0.0], [0.0, 2.555, 0.0], [-2.555, 6.387, 0.903], [-5.11, 3.832, 0.903], [-2.555, 1.278, 0.903], [-2.555, 3.832, 0.903], [-5.11, 6.387, 0.903], [0.0, 1.278, 0.903], [0.0, 3.832, 0.903], [-1.278, 3.832, 1.807], [-1.278, 6.387, 1.807], [1.278, 3.832, 1.807], [-1.278, 1.278, 1.807], [-3.832, 3.832, 1.807], [-3.832, 6.387, 1.807], [-6.387, 3.832, 1.807], [-1.278, 5.11, 2.71], [-3.832, 2.555, 2.71], [1.278, 5.11, 2.71], [-1.278, 2.555, 2.71], [-3.832, 5.11, 2.71], [-6.387, 2.555, 2.71], [-6.387, 5.11, 2.71], [-0.002, 2.555, 3.601], [-0.004, 5.114, 3.605], [-5.106, 5.111, 3.606], [0.002, -0.004, 3.6], [-2.554, 2.564, 3.613], [-2.554, 5.105, 3.613], [-5.106, 2.553, 3.604], [-5.106, 3.829, 4.509], [-5.11, 6.388, 4.509], [0.002, 1.273, 4.513], [-2.543, 6.386, 4.512], [-0.009, 3.839, 4.506], [-2.557, 1.288, 4.522], [-2.554, 3.829, 4.533], [-6.367, 3.813, 5.389], [-1.275, 1.28, 5.388], [-3.818, 6.38, 5.398], [1.265, 3.836, 5.386], [-3.845, 1.292, 5.439], [-3.842, 3.823, 5.446], [-1.273, 3.85, 5.432], [-3.831, 5.097, 6.292], [-6.391, 2.574, 6.288], [-1.258, 2.568, 6.307], [1.278, 2.589, 6.312], [1.285, 5.061, 6.328], [-1.272, 5.128, 6.367], [-3.859, 2.541, 6.389], [0.01, 2.294, 7.037], [0.02, 5.372, 7.077], [-5.083, 5.231, 7.15], [-5.188, 2.45, 7.269], [-7.617, 2.52, 7.233], [-2.568, 2.541, 7.318], [-2.59, 5.11, 7.35], [0.04, 1.324, 8.086], [-2.45, 1.214, 8.105], [-2.489, 3.81, 8.114], [-2.932, 6.394, 8.168], [-4.495, 6.263, 8.43], [-5.414, 4.113, 8.852], [-1.204, 1.173, 8.93], [-2.321, 3.715, 9.484], [2.154, 4.564, 10.227], [-4.992, 1.854, 10.47], [-0.731, 4.492, 10.746], [-1.972, 2.058, 10.724], [-3.663, 4.591, 10.824], [0.717, 1.877, 10.964], [1.01, 3.712, 11.775], [-5.218, 3.517, 11.679], [-3.55, 1.098, 11.802], [-6.643, 2.607, 13.041], [-0.567, 2.842, 13.241], [-2.345, 5.263, 13.161], [-5.372, 5.178, 13.095], [0.706, 5.388, 12.959], [-3.708, 2.723, 13.069], [-3.894, 6.089, 14.325], [-0.379, 1.072, 14.277], [-2.213, 3.555, 14.35], [-4.922, 1.868, 15.558], [-6.624, 4.416, 15.665], [-0.704, 4.398, 15.634], [-5.455, 6.967, 15.398], [-1.977, 1.844, 15.477], [-3.672, 4.458, 15.608], [-5.164, 3.498, 16.835], [0.938, 3.557, 16.887], [-3.429, 0.978, 16.806], [-6.713, 2.402, 17.854], [-0.655, 2.613, 17.99], [-2.297, 5.242, 18.164], [-5.54, 4.966, 18.382], [0.701, 5.271, 17.922], [-3.577, 2.711, 17.919]]}}], "run_times": ["structure search with the learned potential PET-MAD, 2 runs (167 to 203 atoms): 1,073 to 1,088 s each on 16 vCPUs (AMD EPYC).", "r²SCAN relaxation in our DFT code, 2 runs (167 to 203 atoms): 353 to 451 s each on 16 vCPUs (Intel Xeon).", "r²SCAN single point in our DFT code (203 atoms): 1,238 s on 16 vCPUs (Intel Xeon).", "r²SCAN single point in our DFT code (167 atoms): 171 s on 16 vCPUs (Intel Xeon)."]}